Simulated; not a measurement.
{"formula": "TlAgTe", "space_group": "Pnma", "property": "point defect", "of": {"defect": "Te on Tl's site"}, "method": {"name": "r²SCAN+rVV10 supercell at one k-point, searched from several starting structures in PBEsol, corrected for its size, and set against HSE06's band edges", "program": "VASP 6.6.1, with our DFT code for the band edges and the permittivity, and pydefect 0.10.1 for the correction"}, "notes": ["Charges from +3 to −1 were calculated, in a supercell of 48 atoms whose images lie 11.7 Å apart. There, at one mean-value k-point, away from Γ, VASP relaxed 18 defect structures with PBEsol, and then, with r²SCAN+rVV10, the best at each charge that the defect held. A relaxation stops, often at its first step in the second functional, once it is predicted to gain under 4 meV more in the first or 8 meV in the second, and that gain is counted. One that runs out of steps may have up to 50 meV left. The size correction (after Kumagai and Oba) uses a static permittivity of 30 to 44 by axis.", "Only the nearest neighbours are listed, so longer bonds may be left out.", "The remaining notes are on the crystal's structure and ground state.", "r²SCAN+rVV10 puts Cu's and Ag's filled d levels too high, so such a compound's gap is typically 0.6 to 1.1 eV too narrow, and can close.", "With spin–orbit coupling a gap in r²SCAN+rVV10 is usually too narrow, so it needn't be nearer the real one than the gap without."], "structure": {"cell": {"a": 8.696, "b": 4.885, "c": 7.823}, "sites": [["Tl", "4c", 0.0144, 0.25, 0.1761], ["Ag", "4c", 0.335, 0.25, 0.916], ["Te", "4c", 0.1842, 0.25, 0.6013]], "relaxed_in": "r²SCAN+rVV10", "starting_structure": "a measured one from the Crystallography Open Database"}, "values": {"host_band_gap_eV": 1.08, "stable_charges": [1, -1], "transition_levels": [{"charges": "+1/-1", "above_valence_band_eV": 0.22, "below_conduction_band_eV": 0.87}], "formation_energy_with_fermi_level_at_valence_band_top_eV": {"+1": 0.78, "-1": 1.22}, "formation_energy_with_fermi_level_in_mid_gap_eV": 0.67, "growth_for_these_energies": {"favours_the_defect": "most", "chemical_potentials_from_elements_at_0_K_eV": {"Te": -0.01, "Tl": -0.57}, "in_equilibrium_with": ["solid Tl₄Ag₁₈Te₁₁ from the Materials Project", "solid TlAgTe₂ from Alexandria"]}, "opposite_growth": {"chemical_potentials_from_elements_at_0_K_eV": {"Te": -0.42, "Tl": -0.3}, "in_equilibrium_with": ["elemental Ag", "solid Tl₃AgTe₂ from the Materials Project"], "adds_to_formation_energy_eV": 0.67}}, "ground_state": {"method": "r²SCAN+rVV10", "program": "our DFT code", "energy_above_hull_meV_per_atom": 0, "magnetic_order": "none"}, "repeats": [{"of": "the study of a defect", "report": ["With r²SCAN+rVV10, our DFT code recomputed the charge states that are stable or nearly so, on VASP's structures, with its own PAW files and elemental energies. The conditions of growth, the permittivity and HSE06's shift of the band edges weren't recomputed. Our DFT code's orbitals weren't examined, so VASP's runs decide which states count, and which of them move with a band edge. VASP's values are in brackets. Counting from the valence-band top, it has (+1/−1) at 0.22 eV (0.22 eV). The defect's formation energy in mid-gap is 0.61 eV (0.67 eV)."], "run_times": {"this_calculation": ["Our DFT code, r²SCAN+rVV10 single point, 4 runs (48 atoms, 1 k-point): from 48 s to 2.2 min (spin-polarised) on 4 vCPUs (Intel Xeon), summing to 5.3 min.", "pydefect, finite-size charge corrections, 2 runs: 2 s each on 4 vCPUs (AMD EPYC).", "Our DFT code, r²SCAN+rVV10 single point with band energies (12 atoms, 72 k-points, bands at 4 k-points): 29 s on 4 vCPUs (Intel Xeon).", "Our DFT code, r²SCAN+rVV10 single point with band energies (12 atoms, 72 k-points, bands at 26 k-points): 12 s on 16 vCPUs (Intel Xeon).", "Together these used 26 vCPU-minutes."]}}], "notes_on_the_results": {"notes": ["Aligned by the mean electrostatic potential, HSE06's valence-band top lies 0.23 eV below r²SCAN+rVV10's, and its conduction-band bottom 0.03 eV above r²SCAN+rVV10's, whose gap is 0.83 eV with the supercell's settings. These values leave out spin–orbit coupling, which narrows the ground state's gap by 0.25 eV. Unless it is said below, a deep level stays put while those edges move, so its depth changes by that edge's shift.", "The level (+1/−1) takes more than one electron at once (negative U), and there the charge 0 lies 0.21 eV higher by a hydrogen-like estimate.", "At a charge of +1, it has 3 Te at 2.94 to 3.40 Å, 3 Ag at 3.12 to 3.34 Å and 1 Tl at 3.32 Å, where Tl had 6 Ag at 3.35 to 3.96 Å, 6 Te at 3.46 to 3.64 Å and 2 Tl at 3.69 Å (of which 1 Tl is now 4.13 Å away, 3 Ag are now 3.77 to 4.69 Å away and 3 Te are now 4.07 to 4.39 Å away), and lies 0.9 Å off the site. At a charge of −1, it has 1 Te at 2.80 Å, 5 Ag at 2.85 to 3.90 Å and 2 Tl at 3.25 to 3.65 Å, where Tl had 6 Ag at 3.35 to 3.96 Å, 6 Te at 3.46 to 3.64 Å and 2 Tl at 3.69 Å (of which 1 Ag is now 4.55 Å away and 5 Te are now 3.77 to 4.88 Å away), and lies 1.3 Å off the site, and one Ag atom has moved 1.3 Å towards the defect's site."], "on_the_method": {"known_error": "This sort of defect wasn't checked systematically, but donors' levels deeper than 0.1 eV were 0.4 eV from measured ones on average, and anion vacancies' 0.6 eV; formation energies were 0.5 eV off for Schottky and Frenkel pairs, nearly all in halides, and a like calculation of neutral oxygen vacancies was 0.8 eV off."}}, "run_times": {"this_property": ["Our DFT code, r²SCAN single point, 2 runs (12 atoms): 9 s (45 k-points) and 13 s (128 k-points) on 4 vCPUs (Intel Xeon 6975P-C).", "Our DFT code, r²SCAN single point with band energies, 5 runs (12 atoms, 72 k-points): from 12 s (bands at 10 k-points) to 38 s (bands at 87 k-points) on 4 vCPUs, summing to 1.9 min.", "Our DFT code, HSE06 single point with band energies (12 atoms, 54 k-points, bands at 8 k-points): 5.2 min on 16 vCPUs (AMD EPYC).", "Our DFT code, HSE06 single point (12 atoms, 54 k-points): 2.1 min on 16 vCPUs (AMD EPYC).", "Our DFT code, r²SCAN single point with band energies (12 atoms, 72 k-points, bands at 4 k-points): 17 s on 4 vCPUs (AMD EPYC).", "Our DFT code, r²SCAN DFPT Γ-point phonons, permittivity and Born charges with their ground state (12 atoms, 72 k-points, 270-point k-mesh for the density and further k-points of its own for the field's response): 3.3 min on 16 vCPUs (AMD EPYC).", "pydefect, finite-size charge corrections, 17 runs: 2 to 3 s each on 4 vCPUs, summing to 41 s.", "Its runs, timed or not, include those on the perfect crystal, and any on an element, but not those behind its hull of competing phases."]}}